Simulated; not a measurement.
{"formula": "FeAsSe", "space_group": "P2_1/c", "property": "Mössbauer parameters", "of": {"nucleus": "57Fe"}, "method": {"name": "r²SCAN", "program": "dft", "known_error": "In our tests its isomer shifts missed 37 measured ones by 0.07 mm/s on average, and its splittings were typically a quarter off, but far more in FeSi, FeP and FeSe and where d orbitals are nearly degenerate."}, "notes": ["The parameters are for atoms at rest. Velocities are for the γ ray of 14.41 keV. The splitting has the sign of eQVzz, for the excited level's tabulated quadrupole moment Q of +160 mb (Stone, IAEA, INDC(NDS)-0833, 2021).", "The isomer shift is against α-iron, at room temperature, from the density at the nucleus by a straight line that is fitted to the measured shifts of 37 sites."], "structure": {"cell": {"a": 5.897, "b": 5.838, "c": 5.937, "beta": 112.9}, "sites": [["Fe", "4e", 0.2242, 0.0002, 0.2091], ["As", "4e", 0.3571, 0.6362, 0.123], ["Se", "4e", 0.1558, 0.1313, 0.8218]], "relaxed_in": "r²SCAN", "starting_structure": "a calculated one from the Materials Project"}, "values": {"sites": {"Fe": {"isomer_shift_mm_per_s": 0.28, "quadrupole_splitting_mm_per_s": -0.93, "Vzz_1e21_V_per_m2": -5.51, "asymmetry": 0.28, "Vzz_axis": "along its bonds to As and Se"}}}, "ground_state": {"method": "r²SCAN", "program": "dft", "energy_above_hull_meV_per_atom": 82, "magnetic_order": "none"}, "notes_on_the_results": {"notes": ["By Löwdin's projections, Fe's d orbitals hold 7.04 electrons, and dxy + dx²−y² − (dxz + dyz)/2 − dz² is −0.21, with z along the axis of Vzz. These counts move charge from anions to cations, so they compare only between sites with like neighbours, and to about 0.03 electron. A positive imbalance makes Vzz more positive, but uneven p orbitals, which aren't counted, often outweigh it.", "The remaining notes are on the crystal's structure and ground state.", "At its size, the gap in r²SCAN is typically 20 to 40% too narrow, by our tests, and can be under half the real one."]}, "run_times": {"this_property": ["r²SCAN single point with electric field gradients (12 atoms, 192 k-points): 24 s on 4 vCPUs (AMD EPYC).", "r²SCAN single point (12 atoms, 192 k-points): 28 s on 4 vCPUs (AMD EPYC).", "Together these used 3.5 vCPU-minutes."]}}